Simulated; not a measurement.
{"formula": "Hg6Si2O7", "space_group": "C2/m", "property": "point defect", "of": {"defect": "Cl on O's site", "site": ["O", "8j", 0.1937, 0.1766, 0.262]}, "method": {"name": "DD-RSH-CAM supercell at one k-point, with the atoms held where r²SCAN left them after a search in PBEsol, and corrected for its size", "program": "VASP 6.6.1, with our DFT code for the band gap and the permittivities, and pydefect 0.10.1 for the correction", "known_error": "Seventeen donors' levels were 0.19 eV from measured ones on average, but the six deeper than 0.1 eV were 0.4 off and the worst 1.7."}, "notes": ["VASP then ran DD-RSH-CAM on three of the defect's structures and on the perfect cell, with the atoms held. Those are the states that were stable in r²SCAN or might become so, and the hybrid hasn't tested any other charge. The valence-band top is the perfect cell's highest level, moved by r²SCAN's step from its k-point to the true top, and the gap of 2.8 eV is DD-RSH-CAM's by our DFT code. These values leave out spin–orbit coupling, which hardly changes the ground state's gap. DD-RSH-CAM's share of exact exchange falls from 100% at short range to 19% at long range, which is the inverse of the crystal's electronic permittivity, and is half way between at 0.4 Å.", "Only the nearest neighbours are listed, so longer bonds may be left out.", "In our tests on nine oxides of Zn, Cd or main-group metals, DD-RSH-CAM's gap was always wider than the measured one, by 0.7 eV on average. So this gap may be too wide, and levels may lie nearer one edge or both than is given.", "The remaining notes are on the crystal's structure and ground state.", "The gap in r²SCAN is typically 20 to 30% too narrow, by our tests."], "values": {"host_band_gap_eV": 2.79, "stable_charges": [1, -1], "transition_levels": [{"charges": "+1/-1", "above_valence_band_eV": 2.26, "below_conduction_band_eV": 0.53}]}, "structure": {"cell": {"a": 11.818, "b": 7.634, "c": 6.1, "beta": 111.57}, "sites": [["Hg", "4i", 0.3853, 0, 0.9528], ["Hg", "8j", 0.116, 0.26, 0.5831], ["Si", "4i", 0.1474, 0, 0.1031], ["O", "2a", 0, 0, 0], ["O", "4i", 0.1944, 0, 0.8805], ["O", "8j", 0.1937, 0.1766, 0.262]], "relaxed_in": "r²SCAN", "starting_structure": "a measured one from the Crystallography Open Database"}, "ground_state": {"method": "r²SCAN", "program": "our DFT code", "energy_above_hull_meV_per_atom": 0, "magnetic_order": "none"}, "notes_on_the_results": {"notes": ["Charges from +1 to −1 were calculated, in a supercell of 60 atoms whose images lie 9.8 Å apart. There, at one mean-value k-point, away from Γ, VASP relaxed 13 defect structures with PBEsol, and then, with r²SCAN, the best at each charge that the defect held. A relaxation stops, often at its first step in the second functional, once it is predicted to gain under 4 meV more in the first or 8 meV in the second, and that gain is counted. One that runs out of steps may have up to 50 meV left. The size correction (after Kumagai and Oba) uses a static permittivity of 10.2 to 12.5 by axis. Of three sites it is on the one that is lowest at a charge of +1, by 0.03 and 1.93 eV in PBEsol. Its other charges were started only there, and on another site its levels may differ.", "As the Fermi level rises through the gap, the defect's charge goes from +1 to −1. (+1/−1) lies 2.26 eV above the valence-band top and 0.53 eV below the conduction-band bottom. It takes more than one electron at once (negative U), and there the charge 0 lies 0.19 eV higher.", "Counting from the valence-band top, the study from r²SCAN's energies, in HSE06's gap of 2.4 eV, has (+1/−1) at 1.79 eV. That puts (+1/−1) 0.57 eV below HSE06's conduction-band bottom.", "At a charge of +1, it has 1 Si at 2.11 Å, where O had 1 Si at 1.63 Å. At a charge of −1, it has 1 Si at 2.09 Å, where O had 1 Si at 1.63 Å, and lies 0.6 Å off the site, and one Hg atom has moved 1.7 Å away from the defect's site."]}, "run_times": {"this_property": ["Our DFT code, r²SCAN DFPT permittivity and Born charges with their ground state (15 atoms, 60 k-points, further k-points of its own for the field's response): 83 s on 4 vCPUs (Intel Xeon).", "Our DFT code, RPA@r²SCAN dielectric matrix at one q-point with its ground state (15 atoms, 2 k-points, 1,068 empty bands, 150 eV screening cutoff): 22 s on 16 vCPUs (AMD EPYC).", "Our DFT code, DD-RSH-CAM single point (15 atoms, 36 k-points): 77 s on 16 vCPUs (Intel Xeon).", "Our DFT code, DD-RSH-CAM's screened stand-in single point with band energies (15 atoms, 36 k-points, bands at 4 k-points): 2.4 min on 16 vCPUs (Intel Xeon).", "Our DFT code, r²SCAN single point, 2 runs (15 atoms): 9 s (36 k-points) and 12 s (150 k-points) on 4 vCPUs.", "Our DFT code, HSE06 single point with band energies (15 atoms, 36 k-points, bands at 4 k-points): 2.0 min on 16 vCPUs (Intel Xeon).", "Our DFT code, r²SCAN single point with band energies (15 atoms, 75 k-points, bands at 4 k-points): 19 s on 4 vCPUs (Intel Xeon).", "Our DFT code, r²SCAN DFPT Γ-point phonons, permittivity and Born charges with their ground state (15 atoms, 60 k-points, further k-points of its own for the field's response): 45 s on 16 vCPUs (AMD EPYC).", "pydefect, finite-size charge corrections, 14 runs: 2 to 4 s each on 4 vCPUs, summing to 36 s.", "Its runs, timed or not, include those on the perfect crystal, and the semilocal search for the defect's structures."]}}